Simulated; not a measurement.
{"formula": "CrTa2O5N", "space_group": "Cm", "property": "altermagnetism and spin splitting", "method": {"name": "r²SCAN+U (U = 1 eV on Cr)", "program": "dft", "known_error": "Its classing of a given order agreed with a second analysis for all 137 antiferromagnets in our tests, so it is as sure as the calculated order and structure."}, "notes": ["These values belong to the calculated collinear order, which may well not be the real one, and another order would have others.", "The values leave out spin–orbit coupling.", "The remaining notes are on the crystal's structure and ground state.", "In our tests on oxides, the gap in r²SCAN with a U missed measured ones by 0.5 eV on average, and was about as often too wide as too narrow.", "r²SCAN+U can choose the wrong magnetic order, or give one to a crystal that really has none."], "caution": "The crystal's structure or ground state is in some doubt; see the notes after the results.", "structure": {"cell": {"a": 6.648, "b": 6.651, "c": 9.15, "beta": 90.41}, "sites": [["Cr", "2a", 0, 0, 0], ["Cr", "2a", 0.498, 0, 0.4989], ["Ta", "2a", 0.0062, 0, 0.3319], ["Ta", "2a", 0.5109, 0, 0.1547], ["Ta", "2a", 0.5158, 0, 0.8247], ["Ta", "2a", 0.9901, 0, 0.6692], ["O", "2a", 0.2983, 0, 0.3325], ["O", "2a", 0.3026, 0, 0.6658], ["O", "2a", 0.3028, 0, 0.0028], ["O", "2a", 0.6952, 0, 0.3315], ["O", "4b", 0.0006, 0.1944, 0.4976], ["O", "4b", 0.0043, 0.195, 0.8317], ["O", "4b", 0.4984, 0.3045, 0.17], ["N", "2a", 0.699, 0, 0.0002], ["N", "2a", 0.6985, 0, 0.663]], "relaxed_in": "r²SCAN+U (U = 1 eV on Cr)", "starting_structure": "a calculated one from the Alexandria database"}, "values": {"is_altermagnet": false, "largest_spin_moment_within_a_sphere_μB": 2.45}, "ground_state": {"method": "r²SCAN+U", "program": "dft", "energy_above_hull_meV_per_atom": 50, "magnetic_order": "antiferromagnetic"}, "notes_on_the_results": {"notes": ["In the calculated order, spins are opposed in half of the Cr1–Cr1 pairs at 4.70 Å and in half of the Cr2–Cr2 pairs at 4.70 Å. An element's sites are numbered as they come in the structure. The real crystal's pattern can be another.", "It isn't an altermagnet, since a translation takes one spin's atoms to the other's, which makes the two spins' bands the same at every k-point. None of the orders that were searched is one.", "The remaining notes are on the crystal's structure and ground state.", "Another structure of this formula, one from the Materials Project in space group Pmn2_1, lies 9 meV per atom below the crystal.", "In rougher runs, whose k-points may differ, another magnetic order lies only 1.1 meV per Cr above the one that is given, and has a gap in r²SCAN+U that is about 0.3 eV narrower."]}}